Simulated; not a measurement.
{"formula": "Ag2CuSbS4", "space_group": "I-42m", "property": "Raman spectrum", "method": {"name": "harmonic modes at Γ, from force constants by perturbation theory in r²SCAN", "program": "The DFT code, with our own scripts for the modes and their symmetries", "known_error": "In our tests on 8 metals, half of 23 measured Raman lines were met within 2.1%, but three were 13 to 15% off."}, "notes": ["Only a few kinds of bond are examined in naming a mode's motion, so it may also stretch others.", "The lines' areas aren't calculated.", "The k-points can move a metal's low modes far: in our tests a denser mesh raised one by half in one metal, and made a large imaginary one real in another.", "The values leave out spin–orbit coupling.", "The remaining notes are on the crystal's structure and ground state.", "r²SCAN puts Cu's and Ag's filled d levels too high, so such a compound's gap is typically 0.6 to 1.1 eV too narrow, and can close."], "caution": "Some of these results are doubtful; see the notes after them.", "structure": {"cell": {"a": 5.452, "c": 12.05}, "sites": [["Ag", "4d", 0, 0.5, 0.25], ["Cu", "2a", 0, 0, 0], ["Sb", "2b", 0, 0, 0.5], ["S", "8i", 0.2422, 0.2422, 0.1125]], "relaxed_in": "r²SCAN", "starting_structure": "a calculated one from the Alexandria database"}, "values": {"lines_allowed_by_symmetry": 14, "strongest_line_cm-1": null, "strongest_line_percent_of_area": null, "strongest_line_efficiency_1e-9_per_cm_per_sr": null, "total_efficiency_1e-9_per_cm_per_sr": null, "lines": [{"frequency_cm-1": 42, "symmetry": "E", "kinetic_energy_and_motion": "Ag 57%, Cu 23%"}, {"frequency_cm-1": 51, "symmetry": "E", "kinetic_energy_and_motion": "Ag 76%, Sb 17%"}, {"frequency_cm-1": 55, "symmetry": "B1", "kinetic_energy_and_motion": "Ag 89%"}, {"frequency_cm-1": 90, "symmetry": "B2", "kinetic_energy_and_motion": "Cu 56%, Sb 32%"}, {"frequency_cm-1": 126, "symmetry": "E", "kinetic_energy_and_motion": "Cu 54%, Sb 21%"}, {"frequency_cm-1": 133, "symmetry": "B2", "kinetic_energy_and_motion": "Ag 55%, Sb 21%, Cu 17%"}, {"frequency_cm-1": 187, "symmetry": "E", "kinetic_energy_and_motion": "S 84%"}, {"frequency_cm-1": 222, "symmetry": "B2", "kinetic_energy_and_motion": "S 80%, Cu 15%; stretches Cu–S"}, {"frequency_cm-1": 250, "symmetry": "E", "kinetic_energy_and_motion": "S 87%; stretches Cu–S"}, {"frequency_cm-1": 266, "symmetry": "B1", "kinetic_energy_and_motion": "S 89%"}, {"frequency_cm-1": 274, "symmetry": "A1", "kinetic_energy_and_motion": "S 100%; stretches Cu–S"}, {"frequency_cm-1": 300, "symmetry": "A1", "kinetic_energy_and_motion": "S 100%; stretches Sb–S"}, {"frequency_cm-1": 307, "symmetry": "E", "kinetic_energy_and_motion": "S 76%, Sb 24%; stretches Sb–S"}, {"frequency_cm-1": 327, "symmetry": "B2", "kinetic_energy_and_motion": "S 76%, Sb 23%; stretches Sb–S"}], "optical_modes_by_where_symmetry_allows_them": {"Raman": "2A1 + 2B1", "Raman and infrared": "4B2 + 6E", "neither Raman nor infrared": "A2"}}, "ground_state": {"method": "r²SCAN", "program": "dft", "energy_above_hull_meV_per_atom": 33, "magnetic_order": "none"}, "notes_on_the_results": {"notes": ["In r²SCAN the crystal has no gap, so any laser would be in resonance.", "A separate calculation of its harmonic spectrum, by frozen waves, found no imaginary mode at its own wavevectors."]}, "run_times": {"this_property": ["r²SCAN DFPT Γ-point phonons with their ground state (8 atoms, 512 k-points): 11 min on 16 vCPUs (AMD EPYC)."]}}